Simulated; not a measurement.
{"formula": "Gd2CCl2", "space_group": "P-3m1", "property": "magnetic ordering temperature, exchange couplings and magnons", "method": {"name": "r²SCAN+rVV10 fit to collinear orders' energies, with a classical Monte Carlo", "program": "The DFT code and UppASD 6.0.2", "known_error": "Our tests had too few crystals with such spins to give its error."}, "notes": ["These values belong to the calculated collinear order, which may well not be the real one, and another order would have others.", "The couplings are from the energies of collinear orders, with the relaxed crystal held. 14 runs were made, in cells of up to 20 atoms. The k-meshes have 24 to 72 points.", "The model leaves out anisotropy, which can hold a collinear order against a small gain.", "The Curie–Weiss temperature is much rougher than an ordering temperature, and can have the wrong sign where couplings compete.", "A coupling's neighbours are the number of such pairs that an atom of its first site has, on average.", "With the same couplings, quantum spins S would have mean-field and Curie–Weiss temperatures (S + 1)/S times as large as these classical ones.", "The model leaves out the spins' dipolar energy, which matters where they order at a few kelvin.", "The remaining notes are on the crystal's structure and ground state.", "r²SCAN+rVV10 can choose the wrong magnetic order, or give one to a crystal that really has none."], "caution": "Some of these results are doubtful; see the notes after them.", "values": {"neel_temperature_K": null, "mean_field_temperature_K": null, "curie_weiss_temperature_K": 12, "model_keeps_the_order": false, "magnon_bandwidth_meV": null, "mean_spins_with_what_they_induce_μB": {"Gd": 7.0}, "chief_couplings": [{"pair": "Gd–Gd", "distance_Å": 3.49, "neighbours": 3, "spins": "33% opposed", "J_meV": 2.21}, {"pair": "Gd–Gd", "distance_Å": 3.75, "neighbours": 6, "spins": "67% opposed", "J_meV": 0.82}, {"pair": "Gd–Gd", "distance_Å": 5.12, "neighbours": 3, "spins": "opposed", "J_meV": -1.45}, {"pair": "Gd–Gd", "distance_Å": 6.35, "neighbours": 6, "spins": "33% opposed", "J_meV": 0.08}, {"pair": "Gd–Gd", "distance_Å": 6.5, "neighbours": 6, "spins": "67% opposed", "J_meV": -0.73}, {"pair": "Gd–Gd", "distance_Å": 6.83, "neighbours": 3, "spins": "33% opposed", "J_meV": -0.01}]}, "structure": {"cell": {"a": 3.751, "c": 9.214}, "sites": [["Gd", "2d", "1/3", "2/3", 0.1486], ["C", "1a", 0, 0, 0], ["Cl", "2d", "1/3", "2/3", 0.6617]], "relaxed_in": "r²SCAN+rVV10", "starting_structure": "a measured one from the Crystallography Open Database"}, "ground_state": {"method": "r²SCAN+rVV10", "program": "dft", "energy_above_hull_meV_per_atom": 13, "magnetic_order": "antiferromagnetic", "kind_of_order_is_decided_in_this_method": false}, "notes_on_the_results": {"notes": ["They are fitted to E = −Σ J e·e over pairs of unit vectors, so a positive J favours parallel spins. There are 6 couplings, out to 6.8 Å, which take in those of longer bonds. The fit misses the energies by 0.01 meV per spin, where those energies span 6.7 meV per spin.", "All of one atom's couplings add up to: Gd +6.53 meV. In such a sum each counts as positive where it favours this order. In the model, parallel spins lie 1.7 meV per spin above this order, with the structure held.", "Cooled in UppASD, the model ends in a spiral or canted state, 0.64 meV per spin below this order. That gain is 16.3% of the cooled state's energy. In that state the Gd–Gd pairs at 5.12 Å that are opposed in this order have a mean cosine of −0.28, and the Gd–Gd pairs at 6.50 Å that are parallel in this order have a mean cosine of −0.81.", "In a classical Monte Carlo (UppASD) the cooled state orders at 9.1 K, against 30 K in mean field. Since that state isn't the collinear order that was calculated, neither of its temperatures is given as a value. In one direction its order has next to no stiffness, since its layers or chains are hardly coupled or since couplings cancel, and a lone layer or chain of such spins never quite orders. So the Monte Carlo's figure is only an estimate: the temperature at which the order spreads across the finite sample that was simulated, or across one of its layers. Whether and where the real crystal orders would depend on its anisotropy and on quantum fluctuations, which are left out.", "The remaining notes are on the crystal's structure and ground state.", "The magnetic order is undecided, since the lowest states are too close to rank with confidence.", "The gap depends on the order: in r²SCAN+rVV10 and on the same k-points, another state, with a net moment of 14.0 μB per formula unit, has a gap that is 0.40 eV narrower.", "At its size, the gap in r²SCAN+rVV10 is typically 20 to 40% too narrow, by our tests, and can be under half the real one."]}, "run_times": {"this_property": ["r²SCAN+rVV10 single point, 11 runs (spin-polarised): from 6 s (5 atoms, 72 k-points) to 14 s (10 atoms, 36 k-points) on 4 vCPUs (AMD EPYC), summing to 94 s.", "r²SCAN+rVV10 single point, 3 runs (20 atoms, 24 k-points, spin-polarised): 9 to 10 s each on 16 vCPUs (AMD EPYC), summing to 29 s.", "UppASD, classical Heisenberg Monte Carlo temperature scan with the model's ground state (4 spins and 54 couplings per cell, supercells of some thousands of spins): 79 s on 16 vCPUs (AMD EPYC).", "Together these used 35 vCPU-minutes."]}}